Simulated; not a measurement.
{"formula": "Ba2UPuS6", "space_group": "P2_1/c", "property": "magnetic ordering temperature, exchange couplings and magnons", "method": {"name": "r²SCAN+rVV10 fit to collinear orders' energies, with a classical Monte Carlo", "program": "The DFT code and UppASD 6.0.2", "known_error": "Our tests had too few crystals with such spins to give its error."}, "notes": ["Because of the f moments of Pu and U, none of the figures below is given as a value.", "The Curie–Weiss temperature is much rougher than an ordering temperature, and can have the wrong sign where couplings compete.", "The remaining notes are on the crystal's structure and ground state.", "A partly filled 5f shell has several states in r²SCAN, and a calculation can end in one that is up to 0.1 eV per atom above the lowest, with another gap and another ranking of the magnetic orders.", "The ground state's moments on uranium and plutonium are the spins alone, without the orbital moments that spin–orbit coupling brings. The real moments on uranium and plutonium, and their order, may be quite different, or they may vanish.", "r²SCAN puts the filled 5f levels of uranium and plutonium too high and the empty ones too low, so the real gap may be much wider than r²SCAN's.", "The ground state's two gaps alone don't show whether spin–orbit coupling has inverted the bands.", "With spin–orbit coupling a gap in r²SCAN+rVV10 is usually too narrow, unless the bands are inverted, so it needn't be nearer the real one than the gap without.", "r²SCAN+rVV10 can choose the wrong magnetic order, or give one to a crystal that really has none."], "values": {"curie_temperature_K": null}, "structure": {"cell": {"a": 7.17, "b": 7.483, "c": 12.58, "beta": 124.65}, "sites": [["Ba", "4e", 0.2318, 0.0629, 0.7499], ["U", "2a", 0, 0, 0], ["Pu", "2d", 0.5, 0, 0.5], ["S", "4e", 0.1463, 0.2089, 0.4523], ["S", "4e", 0.2502, 0.6958, 0.4555], ["S", "4e", 0.3317, 0.0223, 0.2437]], "relaxed_in": "r²SCAN+rVV10", "starting_structure": "a calculated one from the Alexandria database"}, "ground_state": {"method": "r²SCAN+rVV10", "program": "dft", "energy_above_hull_meV_per_atom": 0, "magnetic_order": "ferromagnetic"}, "notes_on_the_results": {"notes": ["The couplings are from the energies of collinear orders, with the relaxed crystal held. 22 runs were made, in cells of up to 40 atoms, of which 1 is left out, for moments that changed their sizes or directions. The k-meshes have 16 to 36 points.", "They are fitted to E = −Σ J e·e over pairs of unit vectors, so a positive J favours parallel spins. There are 13 couplings, out to 9.1 Å, which take in those of longer bonds. Of the couplings, 6 are too small to tell from none, and taken as none. The fit has no separate term for 2 bonds within that reach, the shortest at 8.85 Å, so their couplings are either missing or taken in by others. The fit misses the energies by 0.53 meV per spin, where those energies span 24 meV per spin. With only 7 of the couplings it misses by 1.4, so the others may be standing in for something else, and the results are rough. The spins are U 1.3 and Pu 4.7 μB, as their shares of the net moment when all are parallel. Spin–orbit coupling is left out, and the functional describes the f moments of Pu and U badly, so what follows may be far from the truth.", "The chief couplings in meV, each with the first atom's number of such neighbours: U–Pu +5.34 (2 at 5.18 Å), +3.43 (2 at 5.18 Å), +3.12 (2 at 5.18 Å); Pu–Pu +0.52 (4 at 7.32 Å); U–U −1.32 (4 at 7.32 Å), −1.13 (4 at 7.32 Å), −1.27 (2 at 7.48 Å).", "All of one atom's couplings add up to: U +11.4, Pu +25.9 meV.", "In the model this order is stable against every small turn, so no spiral, canting or other order lies lower.", "In a classical Monte Carlo (UppASD) it orders at 47 K, against 76 K in mean field. The Curie–Weiss temperature is +51 K for these classical spins.", "Magnons, by UppASD's linear spin-wave theory without anisotropy: their band is 47 meV wide, and the stiffness D of ħω = Dq² is 36 meV Å², the geometric mean of three principal values that run from 19 to 64. That is an exchange stiffness A of 0.31 pJ/m.", "With the same couplings, quantum spins that all had one S would have mean-field and Curie–Weiss temperatures (S + 1)/S times as large as these classical ones. But the model's moments differ in size, and if the real spins do too, no such factor holds."]}, "run_times": {"this_property": ["r²SCAN+rVV10 single point, 22 runs (spin-polarised): from 6.1 min (20 atoms, 36 k-points) to 59 min (40 atoms, 16 k-points) on 16 vCPUs, summing to 9.4 h.", "UppASD, classical Heisenberg Monte Carlo temperature scan with the model's ground state and spin waves (4 spins and 26 couplings per cell, supercells of some thousands of spins): 17 s on 16 vCPUs (AMD EPYC).", "Together these used 150 vCPU-hours."]}}